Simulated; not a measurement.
{"what": "The least recoil energy that knocks Cl off a surface, as in sputtering and in the ion step of plasma atomic layer etching", "surface": "Ge(100)-(2×1), with one Cl on each dimer atom", "kick": "It's given to the Cl atom, 50° from the outward normal, towards one azimuth that was drawn at random from those with no atom straight ahead.", "series": "Other records change the material, its ending, the modifier, its coverage, the kicked atoms or the angle.", "method": "Born–Oppenheimer molecular dynamics in plane-wave PAW DFT, with r²SCAN in VASP, a cutoff of 400 eV and no dipole correction. It has a shifted 2×2 mesh, Gaussian smearing of 0.08 eV, whose free energy it follows, and the PAW files Cl, Ge and H.", "search": "The kicked atoms are given one common velocity, and the rest start still, at 0 K. Velocity Verlet moves them on VASP's forces, with no thermostat and a time step that keeps each move under about 0.1 Å. As bonds stretch, the electrons are solved again from spin-polarised starts, and a lower state is taken. A trial near the threshold then goes back to about where that state became the lower. The energy that it still gains is added to the outward motion of the kicked atoms and their ligands. A trial ends once the leading atom has turned back, or has come clear, with whatever it carries, by 2.5 Å more than the covalent radii's sum and at least 4 Å, or by 0.8 Å less once it's over the whole slab and pulled by under 0.2 eV/Å. One that does neither in 1.6 ps or 700 steps, or that nears the slab's next image, counts as not leaving. One that is clear counts as leaving if it has energy to spare. That is its kinetic energy along the normal, less the binding that remains and the numerical drift of the total energy, of which a hot molecule, or one with atoms that weren't kicked, is charged only its rise's share. The binding comes from the slab and the fragment calculated apart, each neutral and as it stands. Kicks are tried until one that takes it off and one that doesn't lie within 6%. That assumes that a stronger kick never does less, which can fail where the atom runs into others or can take them with it. Where that seemed likely, a weaker kick was tried too.", "limits": "This is one site and one direction, and counts only the first flight. What leaves is taken to be neutral, and the electrons stay in their lowest state that was found. Their total spin is free to change, which a real flight may be too quick for, and would then cost more. There are no vibrations, which would spread the threshold, and no spin–orbit coupling, which would lower it for a heavy open-shell atom. It isn't the ion energy at which sputtering begins, since an ion passes on only part of its energy, and that has to be turned outwards.", "check_against_measurements": "Three thresholds in r²SCAN were checked against electron-beam damage. A threshold's largest part is the energy to free an atom, which was checked by 24 elements' cohesive energies, without zero-point or spin–orbit terms. In r²SCAN those are a mean of 0.36 eV (6%) off, and the differences between elements 0.51 eV (25%), of which 94% have the right sign. The three thresholds meet the marks that were set beforehand, but those differences miss theirs, of 20%, so a comparison between elemental solids is rough. Its bonds to other elements weren't checked.", "slab": "Cl₈Ge₅₆H₁₆, over 128 Å². The slab was cut from the bulk crystal, with 7 atomic layers and an H-capped back. The lowest 2 layers and their H are held. Its lattice is r²SCAN+rVV10's, from our DFT code. Its free atoms were relaxed in r²SCAN in VASP, to a largest force of 0.03 eV/Å.", "threshold_in_r²SCAN": {"eV": 4.78, "between_eV": [4.655, 4.911], "found": "as the middle of those two kicks, to within 2.7%", "the_Cl_leaves_just_above_it_as": "Cl", "ratio_to_the_frozen_removal_energy": 1.36}, "the_kicked_atoms": {"about": "In r²SCAN, before the kick. Bonds are judged by distance, up to 1.25 times the covalent radii's sum, but none is counted between a compound's cations, and only one for an H on a non-metal. Bader's charges scatter by about 0.1 e between like atoms, and divide a bond between the host's own atoms unreliably.", "kicked_mass_Da": 35.5, "depth_of_the_Cl_under_the_highest_atom_Å": 0.0, "bonds_to_the_rest_Å": {"Cl–Ge": [2.16]}, "Bader_charges_e": {"the_kicked_Cl": -0.49, "mean_of_the_atoms_that_hold_it": {"Ge": 0.48}}, "the_slab's_gap_on_these_k_points_eV": 1.35}, "frozen_removal_energy": {"about": "The energy to take the kicked atoms far away with every atom frozen, theirs and the slab's, as single points on the r²SCAN structure. The slab and the free atoms are each neutral, and each the lowest that a few starting spins led to. The other methods start from r²SCAN's electronic states, and only rVV10 has long-range dispersion. Nothing relaxes, so it's more than a desorption energy.", "eV": {"r²SCAN": 3.52, "r²SCAN+rVV10": 3.63, "PBEsol": 3.77, "RPBE": 3.24, "HSE06": 3.5}, "the_methods": "agree that it costs energy", "spread_eV": 0.53, "spread_%_of_r²SCAN's": 15.0, "moments_in_r²SCAN_μB": {"free Cl": 1, "the slab that is left": 1.0}}, "trials_in_r²SCAN": [{"kick_eV": 4.655, "outcome": "the Cl turned back", "after_fs": 225, "steps_calculated": 65, "highest_rise_Å": 1.15, "gained_by_changes_of_spin_state_eV": 0.02, "drift_of_the_total_energy_%_of_the_kick": -1.0}, {"kick_eV": 4.911, "outcome": "Cl leaves", "after_fs": 484, "steps_calculated": 131, "highest_rise_Å": 3.41, "kinetic_energy_along_the_normal_eV": 0.13, "binding_that_remains_eV": 0.19, "spare_eV": 0.02, "gained_by_changes_of_spin_state_eV": 0.03, "drift_of_the_total_energy_%_of_the_kick": -1.8}, {"kick_eV": 5.181, "outcome": "Cl leaves", "after_fs": 319, "steps_calculated": 98, "highest_rise_Å": 3.46, "kinetic_energy_along_the_normal_eV": 0.1, "binding_that_remains_eV": 0.15, "spare_eV": 0.01, "gained_by_changes_of_spin_state_eV": 0.02, "drift_of_the_total_energy_%_of_the_kick": -1.0}, {"kick_eV": 5.813, "outcome": "Cl leaves", "after_fs": 219, "steps_calculated": 91, "highest_rise_Å": 3.45, "kinetic_energy_along_the_normal_eV": 0.39, "binding_that_remains_eV": 0.19, "spare_eV": 0.23, "gained_by_changes_of_spin_state_eV": 0.02, "drift_of_the_total_energy_%_of_the_kick": -0.5}, {"kick_eV": 7.051, "outcome": "Cl leaves", "after_fs": 169, "steps_calculated": 88, "highest_rise_Å": 3.6, "kinetic_energy_along_the_normal_eV": 0.6, "binding_that_remains_eV": 0.18, "spare_eV": 0.46, "gained_by_changes_of_spin_state_eV": 0.02, "drift_of_the_total_energy_%_of_the_kick": -0.6}, {"kick_eV": 8.131, "outcome": "Cl leaves", "after_fs": 141, "steps_calculated": 84, "highest_rise_Å": 3.7, "kinetic_energy_along_the_normal_eV": 0.96, "binding_that_remains_eV": 0.18, "spare_eV": 0.83, "gained_by_changes_of_spin_state_eV": 0.04, "drift_of_the_total_energy_%_of_the_kick": -0.6}], "the_slowest_flight_that_left": {"about": "In r²SCAN, after the kick of 4.911 eV. The rise, the kinetic energy and the pull are along the normal, for the centre of mass of the kicked atoms with any ligands that hung on them, less any that have broken away. Their moment is that within the PAW spheres, which hold only part of it.", "columns": ["fs", "rise_Å", "kinetic_energy_eV", "the_cell's_potential_energy_eV", "pull_back_eV_per_Å", "moment_μB"], "rows": [[17.47, 0.53, 1.18, 0.88, 2.34, 0.0], [46.35, 1.02, 0.19, 2.49, 1.4, 0.0], [167.18, 1.53, 0.09, 3.91, -0.31, 0.54], [243.09, 2.0, 0.03, 4.32, 0.26, 0.57], [381.52, 2.51, 0.13, 3.84, -0.12, 0.58], [439.57, 3.03, 0.14, 3.74, 0.03, 0.55]], "hardest_pull_eV_per_Å": 2.34, "at_a_rise_of_Å": 0.53, "as_Cl_comes_clear": {"angle_from_the_normal_deg": 43, "kinetic_energy_of_its_sideways_motion_eV": 0.11, "kinetic_energy_of_the_slab_eV": 0.7, "largest_move_of_an_atom_of_the_slab_Å": 0.68}}, "least_energy_of_a_particle_that_could_give_the_kick": {"about": "By the kinematics of one elastic head-on collision, from the r²SCAN threshold. They hold only for one direct hit from behind the atom, as by an electron that has crossed a thin foil, and aren't thresholds for a plasma's ions.", "an_ion_eV": {"He": 13.1, "Ne": 5.17, "Ar": 4.8, "Kr": 5.72, "Xe": 7.14}, "an_electron_keV": 72.2}, "tests_of_the_method": {"The frozen removal energy in r²SCAN on a Γ-centred 3×3 mesh": {"eV": 3.52, "difference_eV": 0.0, "difference_%": 0.0}}, "structure": {"about": "In Å, with atoms counted from 0.", "cell": [[11.313, 0.0, 0.0], [0.0, 11.313, 0.0], [0.0, 0.0, 25.3]], "symbols": ["Ge", "Ge", "Ge", "Ge", "Ge", "Ge", "Ge", "Ge", "Ge", "Ge", "Ge", "Ge", "Ge", "Ge", "Ge", "Ge", "Ge", "Ge", "Ge", "Ge", "Ge", "Ge", "Ge", "Ge", "Ge", "Ge", "Ge", "Ge", "Ge", "Ge", "Ge", "Ge", "Ge", "Ge", "Ge", "Ge", "Ge", "Ge", "Ge", "Ge", "Ge", "Ge", "Ge", "Ge", "Ge", "Ge", "Ge", "Ge", "Ge", "Ge", "Ge", "Ge", "Ge", "Ge", "Ge", "Ge", "H", "H", "H", "H", "H", "H", "H", "H", "H", "H", "H", "H", "H", "H", "H", "H", "Cl", "Cl", "Cl", "Cl", "Cl", "Cl", "Cl", "Cl"], "positions": [[8.485, 5.657, 2.937], [0.0, 8.485, 2.937], [8.485, 0.0, 2.937], [0.0, 2.828, 2.937], [2.828, 5.657, 2.937], [5.657, 8.485, 2.937], [2.828, 0.0, 2.937], [5.657, 2.828, 2.937], [9.899, 4.243, 4.351], [1.414, 7.071, 4.351], [9.899, 9.899, 4.351], [1.414, 1.414, 4.351], [4.243, 4.243, 4.351], [7.071, 7.071, 4.351], [4.243, 9.899, 4.351], [7.071, 1.414, 4.351], [0.019, 5.638, 5.757], [2.848, 8.466, 5.757], [11.294, 0.02, 5.757], [2.808, 2.848, 5.758], [5.637, 5.676, 5.758], [8.465, 8.505, 5.758], [5.676, 11.294, 5.757], [8.504, 2.809, 5.757], [1.414, 4.243, 7.243], [4.242, 7.071, 7.243], [1.414, 9.9, 7.092], [4.242, 1.414, 7.093], [7.071, 4.243, 7.093], [9.899, 7.071, 7.093], [7.07, 9.9, 7.243], [9.899, 1.414, 7.243], [2.828, 5.657, 8.697], [5.656, 8.485, 8.697], [2.829, 0.0, 8.468], [5.657, 2.828, 8.468], [8.485, 5.656, 8.468], [0.0, 8.485, 8.468], [8.485, 0.001, 8.697], [0.0, 2.828, 8.697], [4.305, 4.181, 10.011], [7.133, 7.009, 10.01], [4.179, 9.961, 10.012], [7.008, 1.476, 10.012], [9.836, 4.304, 10.012], [1.352, 7.133, 10.012], [9.961, 9.838, 10.011], [1.477, 1.352, 10.011], [6.18, 5.135, 11.261], [9.009, 7.962, 11.26], [5.133, 0.523, 11.262], [7.96, 3.352, 11.263], [10.79, 6.179, 11.26], [2.304, 9.008, 11.263], [0.523, 10.791, 11.261], [3.351, 2.306, 11.262], [7.637, 4.809, 2.005], [9.333, 6.505, 2.005], [0.848, 9.333, 2.005], [10.465, 7.637, 2.005], [7.639, 10.467, 2.0], [9.331, 0.846, 2.0], [10.467, 1.982, 2.0], [0.846, 3.674, 2.0], [1.982, 4.81, 2.0], [3.674, 6.503, 2.0], [4.81, 7.639, 2.0], [6.503, 9.331, 2.0], [1.98, 10.465, 2.005], [3.676, 0.848, 2.005], [4.809, 1.98, 2.005], [6.505, 3.676, 2.005], [5.656, 5.659, 13.287], [8.486, 8.482, 13.288], [5.655, 0.003, 13.29], [8.482, 2.834, 13.291], [11.312, 5.66, 13.289], [2.824, 8.49, 13.292], [-0.001, 0.001, 13.288], [2.828, 2.826, 13.289]], "held_atoms": [0, 1, 2, 3, 4, 5, 6, 7, 8, 9, 10, 11, 12, 13, 14, 15, 56, 57, 58, 59, 60, 61, 62, 63, 64, 65, 66, 67, 68, 69, 70, 71], "kicked_atoms": [75], "direction_of_the_kick": [0.013, 0.766, 0.643], "moves_of_over_0.2_Å_by_the_end_of_the_trial_at_4.911_eV": {"Ge 40": [0.07, 0.16, 0.11], "Ge 45": [-0.07, 0.06, 0.19], "Ge 54": [-0.05, 0.2, 0.0], "Cl 72": [0.43, -0.05, 0.12], "Cl 73": [-0.33, 0.1, -0.09], "Cl 74": [0.09, 0.3, 0.0], "Cl 75": [-0.82, 6.99, 3.41], "Cl 76": [-0.58, 0.29, 0.22], "Cl 78": [-0.35, 0.31, -0.13], "Cl 79": [-0.05, 0.37, -0.08]}}, "run_times": ["r²SCAN relaxation in VASP (80 atoms): 347 s on 32 vCPUs (Intel Xeon).", "single point in VASP (r²SCAN), 9 runs (79 to 80 atoms): 89 to 593 s each on 32 vCPUs (AMD EPYC, Intel Xeon).", "single points of a free atom or molecule in VASP, in several spin states (r²SCAN) (1 atoms): 31 s on 16 vCPUs (AMD EPYC).", "a leg of a r²SCAN trajectory in VASP, 22 runs (80 atoms): 1,128 to 5,995 s each on 32 vCPUs (AMD EPYC, Intel Xeon).", "single points in VASP (r²SCAN, r²SCAN+rVV10, PBEsol, RPBE), 2 runs (79 to 80 atoms): 145 to 326 s each on 32 vCPUs (AMD EPYC, Intel Xeon).", "single points of a free atom or molecule in VASP, in several spin states (r²SCAN, r²SCAN+rVV10, PBEsol, RPBE) (1 atoms): 41 s on 16 vCPUs (AMD EPYC).", "r²SCAN single point in VASP, with Bader's charges by critic2 (80 atoms): 142 s on 32 vCPUs (AMD EPYC).", "single points in VASP (r²SCAN, HSE06), 2 runs (79 to 80 atoms): 995 to 2,291 s each on 32 vCPUs (AMD EPYC).", "single points of a free atom or molecule in VASP, in several spin states (r²SCAN, HSE06) (1 atoms): 42 s on 16 vCPUs (Intel Xeon)."]}